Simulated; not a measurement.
{"formula": "Sc2Zr2BiAs", "space_group": "I4mm", "property": "orbital make-up of the electronic states", "method": {"name": "r²SCAN, with Löwdin's projections of the states", "program": "our DFT code", "known_error": "In our tests on 61 crystals, our DFT code and VASP agreed within 0.05 eV on a centre and 1 point on a share nine times in ten, but another choice of orbitals often changes a share by 10 to 60% of itself, and typically moves a centre by 0.1 eV, or by 0.3 for an early metal's d and 0.7 for a metal's p."}, "notes": ["Our DFT code projects the states on free atoms' orbitals, made orthogonal by Löwdin's method, and our own script averages over energy, so counts and shares are approximate.", "A shell's centre is the mean energy of the middle 80% of its filled states, over all its element's atoms, and its marks are the means around their 10% and 90% points. Its count includes its share of the bonds, so a formally empty shell has one too.", "Energies are from the Fermi level, and states are counted down to −17 eV. A shell may have gaps between its marks, so its centre is a mean and needn't be a level. Weight in a distant band can pull a mark far out, and the centre too.", "Densities of states are of both spins, and are converged to about 5%, except beside narrow peaks and in dips. Those at the Fermi level are averaged over about 0.1 eV, so beside a steep edge they take in its tail.", "The rest of the states lies in shells that aren't named, such as most elements' outer s, or in no orbital, as between the atoms. Most metals' empty p shells aren't projected on, so their neighbours' counts and shares take in part of that weight.", "The d shell of Sc is wide enough to take in part of the neighbours' states, so its weight in the filled states and at the Fermi level can be too high.", "These states are calculated without spin–orbit coupling, which would split Bi 6p."], "structure": {"cell": {"a": 4.095, "c": 15.79}, "sites": [["Sc", "2a", 0, 0, 0], ["Sc", "2a", 0, 0, 0.3551], ["Zr", "4b", 0, 0.5, 0.1636], ["Bi", "2a", 0, 0, 0.8126], ["As", "2a", 0, 0, 0.5315]], "relaxed_in": "r²SCAN", "starting_structure": "a calculated one from the Open Quantum Materials Database"}, "values": {"filled_shells": {"Sc 3d": {"electrons_per_atom": 1.9, "centre_eV": -1.69, "lower_mark_eV": -5.6, "upper_mark_eV": -0.1}, "Zr 4d": {"electrons_per_atom": 3.3, "centre_eV": -1.69, "lower_mark_eV": -4.6, "upper_mark_eV": -0.3}, "Bi 6s": {"electrons_per_atom": 1.6, "centre_eV": -11.78, "lower_mark_eV": -12.3, "upper_mark_eV": -10.5}, "Bi 6p": {"electrons_per_atom": 3.8, "centre_eV": -3.41, "lower_mark_eV": -4.9, "upper_mark_eV": -1.9}, "As 4s": {"electrons_per_atom": 1.6, "centre_eV": -11.56, "lower_mark_eV": -11.9, "upper_mark_eV": -10.6}, "As 4p": {"electrons_per_atom": 4.0, "centre_eV": -3.68, "lower_mark_eV": -4.9, "upper_mark_eV": -2.5}}, "states_at_the_fermi_level_per_eV_per_atom": 1.0, "mean_states_per_eV_per_atom_in_ranges_from_the_fermi_level": {"−1.5 to 0 eV": 0.73, "−0.3 to 0 eV": 0.88, "0 to 0.3 eV": 0.89, "0 to 1.5 eV": 0.67}, "shares_at_the_fermi_level_percent": {"Sc 3d": 45, "Zr 4d": 37, "As 4p": 2, "Bi 6p": 1, "the rest": 15}, "states_at_the_fermi_level_per_eV_per_atom_of_its_element": {"Sc 3d": 1.34, "Zr 4d": 1.1, "Bi 6s": 0.012, "Bi 6p": 0.086, "As 4s": 0.013, "As 4p": 0.094}}, "ground_state": {"method": "r²SCAN", "program": "our DFT code", "energy_above_hull_meV_per_atom": 87, "magnetic_order": "none"}, "notes_on_the_results": {"notes": ["Within 1.5 eV of the Fermi level the density of states, per eV and atom and averaged over about 0.1 eV, is highest (1.00) at +0.05 eV. It stays above half of that from −1.48 to +0.47 eV. Within 1.5 eV of the Fermi level it is lowest (0.44) at the lower end of that range."]}, "run_times": {"this_property": ["Our DFT code, r²SCAN single point with density of states (6 atoms, 9×9×9 k-mesh, 17×17×17 k-mesh for the density of states): 27 s on 16 vCPUs (AMD EPYC)."]}}